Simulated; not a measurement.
{"formula": "LiSrSb", "space_group": "Pnma", "property": "band gap", "method": {"name": "HSE06, without phonons or spin–orbit coupling, but for the values that name the coupling", "program": "dft", "known_error": "In our tests on 150 semiconductors to which it gave 1 to 4 eV, HSE06 missed the measured gap by 0.3 eV on average, and was up to about 1 eV too narrow in ionic ones."}, "notes": ["The change that spin–orbit coupling makes to the gap is from HSE06 made self-consistent with it.", "In our tests on 16 gaps under 4 eV, HSE06 with the coupling was 0.2 eV narrower than measured on average, and it can be 1 eV narrower in an ionic crystal."], "values": {"band_gap_eV": 1.18, "gap_type": "direct", "valence_top_at": "Γ", "conduction_bottom_at": "Γ", "least_direct_gap_eV": 1.18, "band_gap_with_spin_orbit_eV": 1.0, "least_direct_gap_with_spin_orbit_eV": 1.0}, "structure": {"cell": {"a": 8.026, "b": 4.814, "c": 8.43}, "sites": [["Li", "4c", 0.1588, 0.25, 0.0757], ["Sr", "4c", 0.0033, 0.25, 0.7079], ["Sb", "4c", 0.2767, 0.25, 0.4067]], "relaxed_in": "r²SCAN+rVV10", "starting_structure": "a measured one from the Crystallography Open Database"}, "ground_state": {"method": "r²SCAN+rVV10", "program": "dft", "energy_above_hull_meV_per_atom": 0, "band_gap_eV": 1.0, "band_gap_with_spin_orbit_eV": 0.84, "magnetic_order": "none"}, "run_times": {"this_property": ["HSE06 single point with band energies (12 atoms, 54 k-points, bands at 3 k-points): 25 s on 16 vCPUs (AMD EPYC).", "HSE06 single point (12 atoms, 12 k-points): 10 s on 16 vCPUs (AMD EPYC).", "HSE06+SOC single point (12 atoms, 12 k-points): 41 s on 16 vCPUs (AMD EPYC).", "Together these used 20 vCPU-minutes."]}}